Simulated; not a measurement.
{"formula": "Ag2Au5Sb", "space_group": "Cmmm", "property": "relaxed structure and formation energy", "method": {"name": "r²SCAN", "program": "our DFT code", "known_error": "On alloys and other crystals with few anions or none in our tests, it missed measured formation enthalpies by 0.05 eV per atom and volumes by 1.5% on average. Its competing phases and elements may have used any of our builds. Put on one zero, their energies agreed within 0.13 meV per atom in nine of ten, but about one magnetic run in fifty ended in another state."}, "notes": ["A learned potential took the relaxation's first steps, and DFT finished it. No distortion of lower symmetry was looked for, except any that an order of spins or orbitals brings, so the crystal may be unstable against one.", "The values with spin–orbit coupling rest on a further run, with no atom moved. All the others leave it out. In our tests on six compounds, our DFT code and VASP differed by 0.01 eV per atom on average in the coupling's effect on the formation energy.", "The hull is built from a list of measured and predicted phases of these elements, in the same method. Most of those were relaxed by a learned potential and then loosely by DFT, which in a few left the potential's cell as it was.", "In our tests the cohesive energies of 22 transition metals missed by 0.4 eV per atom on average, and a compound carries its elements' errors in proportion.", "The states at the Fermi level are averaged over about 0.1 eV.", "A label such as Ag1 counts that element's sites, in the structure's order.", "The formation energy is relative to fcc Ag, fcc Au and rhombohedral Sb.", "Our list of phases has no other structure of this formula, so none was compared."], "values": {"formation_energy_eV_per_atom": 0.016, "energy_above_hull_meV_per_atom": 79, "cohesive_energy_eV_per_atom": 3.16, "band_gap_eV": 0.0, "states_at_fermi_level_per_eV_per_atom": 0.29, "unenhanced_sommerfeld_coefficient_mJ_per_K2_per_mol_of_atoms": 0.67, "density_g_per_cm3": 14.9, "volume_Å3_per_atom": 18.42, "magnetic_order": "none", "formation_energy_with_spin_orbit_eV_per_atom": 0.026, "band_gap_with_spin_orbit_eV": 0.0, "states_at_fermi_level_with_spin_orbit_per_eV_per_atom": 0.3, "dimensions_of_bonding": 3, "is_polar": false, "nearest_neighbours_Å": {"Ag–Au": 2.89, "Au–Sb": 2.89}, "neighbours": {"Ag1": "10 Au (4 at 2.91, 4 at 2.92 and 2 at 2.93 Å) and 2 Ag at 2.91 Å [cuboctahedron]", "Ag2": "8 Au (2 at 2.89, 4 at 2.92 and 2 at 3.02 Å), 2 Ag at 2.91 Å and 2 Sb at 3.10 Å [cuboctahedron]", "Au1": "6 Ag (2 at 2.89, 2 at 2.92 and 2 at 2.93 Å) and 6 Au (4 at 2.91 and 2 at 2.94 Å) [cuboctahedron]", "Au2": "4 Sb (2 at 2.89 and 2 at 2.96 Å), 2 Ag at 3.02 Å and 6 Au (4 at 3.07 and 2 at 3.10 Å) [cuboctahedron]", "Au3": "2 Ag at 2.92 Å, 8 Au (4 at 2.92, 2 at 2.94 and 2 at 3.10 Å) and 2 Sb at 3.02 Å [cuboctahedron]", "Au4": "4 Ag (2 at 2.91 and 2 at 2.92 Å), 6 Au (2 at 2.91, 2 at 2.92 and 2 at 3.07 Å) and 2 Sb at 3.06 Å [cuboctahedron]", "Sb": "10 Au at 2.89 to 3.06 Å and 2 Ag at 3.10 Å [cuboctahedron]"}, "lowest_mixture_of_other_formulas": [{"formula": "AgAu3", "space_group": "Pm-3m", "share_of_atoms": 0.5, "formation_energy_eV_per_atom": -0.06, "structure_is_from": "the Materials Project"}, {"formula": "Ag2Au3", "space_group": "P4/m", "share_of_atoms": 0.312, "formation_energy_eV_per_atom": -0.071, "structure_is_from": "OQMD"}, {"formula": "AuSb2", "space_group": "Pa-3", "share_of_atoms": 0.188, "formation_energy_eV_per_atom": -0.059, "structure_is_from": "the Materials Project"}], "energy_above_that_mixture_meV_per_atom": 79}, "structure": {"cell": {"a": 8.281, "b": 8.264, "c": 8.614}, "sites": [["Ag", "4g", 0.2514, 0, 0], ["Ag", "4k", 0, 0, 0.2359], ["Au", "4i", 0, 0.2488, 0], ["Au", "4j", 0, 0.2402, 0.5], ["Au", "4l", 0, 0.5, 0.2409], ["Au", "8m", 0.25, 0.25, 0.2373], ["Sb", "4h", 0.2544, 0, 0.5]], "relaxed_in": "r²SCAN", "before_relaxation": {"source": "a calculated one from the Alexandria database", "space_group": "Cmmm", "cell": {"a": 8.32, "b": 8.48, "c": 8.579}, "sites": [["Ag", "4g", 0.2519, 0, 0], ["Ag", "4k", 0, 0, 0.2369], ["Au", "4i", 0, 0.2485, 0], ["Au", "4j", 0, 0.2388, 0.5], ["Au", "4l", 0, 0.5, 0.2414], ["Au", "8m", 0.25, 0.25, 0.2403], ["Sb", "4h", 0.2563, 0, 0.5]]}}, "notes_on_the_results": {"notes": ["No lower state came from starting with parallel or opposed spins.", "Its electrons could fill whole bands, but these overlap the next by at least 1.60 eV."]}, "run_times": {"relaxation_and_ground_state": ["The learned potential PET-MAD, first guess at the structure, which DFT may not use (16 atoms): 11 s on 4 vCPUs (Intel Xeon).", "Our DFT code, r²SCAN single point, 3 runs (16 atoms): from 26 s (108 k-points, light settings) to 40 s (128 k-points, light settings) on 4 vCPUs (Intel Xeon), summing to 96 s.", "Our DFT code, r²SCAN single point, 9 runs: from 9 s (16 atoms, 108 k-points, spin-polarised, light settings) to 77 s (32 atoms, 64 k-points, spin-polarised, light settings) on 16 vCPUs, summing to 4.2 min.", "Our DFT code, r²SCAN relaxation, 2 runs (16 atoms, 5 steps): 26 s (150 k-points) and 34 s (300 k-points) on 16 vCPUs (Intel Xeon).", "Our DFT code, r²SCAN single point with band energies (16 atoms, 150 k-points, bands at 145 k-points): 33 s on 16 vCPUs (Intel Xeon).", "Our DFT code, r²SCAN single point with density of states (16 atoms, 64 k-points, 512-point k-mesh for the density of states): 24 s on 16 vCPUs (Intel Xeon).", "Our DFT code, r²SCAN+SOC single point with density of states (16 atoms, 64 k-points, 512-point k-mesh for the density of states): 91 s on 16 vCPUs (Intel Xeon).", "Together these used 2.2 vCPU-hours."]}}